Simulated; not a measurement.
{"formula": "SrIr2P2", "space_group": "P3_221", "property": "refractive index and optical absorption", "method": {"name": "r²SCAN by independent particles, moved to HSE06's gap, without excitons, local fields, phonons or spin–orbit coupling", "program": "dft", "known_error": "In our tests on 54 crystals with direct gaps over 1.2 eV, it missed the refractive index measured below the gap by 3% on average, while Abbe numbers were about a quarter too high, and absorption near the edge was often only half the measured."}, "notes": ["If p, d or f levels of Ir form a band edge, spin–orbit coupling mixes them, which can brighten a weak or forbidden transition, though not one that parity forbids.", "The onsets share the error of HSE06's gap. In our tests on nine compounds of Pd, Pt or Ir without moments, none an oxide, fluoride or chloride, HSE06 missed the measured gap by 0.3 eV on average, either way.", "Coordinates of k are in the reciprocal axes of the conventional cell.", "The remaining notes are on the crystal's structure and ground state.", "The ground state's two gaps alone don't show whether spin–orbit coupling has inverted the bands.", "With spin–orbit coupling a gap in r²SCAN is usually too narrow, unless the bands are inverted, so it needn't be nearer the real one than the gap without."], "caution": "Some of these results are doubtful; see the notes after them.", "structure": {"cell": {"a": 6.729, "c": 7.11}, "sites": [["Sr", "3a", 0.3997, 0, "2/3"], ["Ir", "3a", 0.8707, 0, "2/3"], ["Ir", "3b", 0.4902, 0, "1/6"], ["P", "6c", 0.1232, 0.7839, 0.0422]], "relaxed_in": "r²SCAN", "starting_structure": "a calculated one from the Materials Project"}, "values": {"refractive_index_at_long_wavelengths": 5.31, "electronic_permittivity": 28.1, "refractive_index_at_589_nm": 3.9, "refractive_index_at_589_nm_by_polarisation": {"across c": 4.09, "along c": 3.56}, "birefringence_at_long_wavelengths": 0.449, "birefringence_at_589_nm": 0.528, "abbe_number": null, "onset_of_direct_absorption_at_1_per_μm_eV": 0.62, "onset_above_band_gap_eV": 0.0, "onset_of_direct_absorption_at_10_per_μm_eV": 0.78, "direct_absorption_at_589_nm_per_μm": 57, "efficiency_of_an_ideal_solar_cell_0.5_μm_thick_by_direct_absorption_percent": 19.7}, "ground_state": {"method": "r²SCAN", "program": "dft", "energy_above_hull_meV_per_atom": 0, "magnetic_order": "none"}, "notes_on_the_results": {"notes": ["Every transition is moved up by 0.24 eV, which makes the least direct gap 0.62 eV, as in HSE06. That is also its band gap.", "The transition across r²SCAN's least direct gap, at a point near k = (0.25, 0, 0.1), is weak: its Kane energy 2|p|²/m is 0.41 eV, as a mean over polarisations (0.32 across c and 0.61 along c). The first transition at that point whose mean Kane energy is 1 eV or more lies 2.10 eV higher.", "Up to 8 eV, the mean ε₂, smoothed, has a peak of 29 at 1.4 eV.", "Light of 589 nm lies above the direct gap, so the index there is the real part of a complex one, which we haven't tested and which can change fast with the wavelength. The mean index doesn't rise from 656 nm to 486, where it is 4.32 and 3.70, so it has no Abbe number.", "Sunlight (AM1.5G) offers 61.6 mA/cm² above the band gap of 0.62 eV, of which a film 500 nm thick on a mirror, with no reflection at its front, absorbs 61.5. With only the radiative loss of a perfect absorber with that gap, a film's efficiency would be 19.7%.", "Spin–orbit coupling, which is left out, narrows the least direct gap by 0.10 eV, and may move the onsets by as much.", "The remaining notes are on the crystal's structure and ground state.", "In r²SCAN, a gap as narrow as this crystal's is often half the real one, or less."]}, "run_times": {"this_property": ["HSE06 single point with band energies (15 atoms, 4×4×4 k-mesh, bands at 4 k-points): 69 s on 16 vCPUs (AMD EPYC).", "r²SCAN single point with independent-particle optics, 2 runs (15 atoms, 135 k-points): 30 s (1 k-point for the optics, 64 empty bands) and 20 min (100 empty bands) on 4 vCPUs (AMD EPYC).", "Together these used 99 vCPU-minutes."]}}